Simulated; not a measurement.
{"film": "amorphous In–Ga–Zn oxide (In:Ga:Zn = 2:1:2)", "defect": "one H in an oxygen vacancy", "method": "Plane-wave PAW DFT in VASP 6.6.1, with the potentials In_d, Ga_d_GW, Zn, O and H, at 450 eV, in a periodic amorphous cell of about 72 metal atoms, made self-consistent at the one k-point (¼, ¼, ¼). Each run begins with a rough one in PBEsol, which in a charged cell gives a BRMIX warning, as it starts from neutral atoms. Every run is a single point at a structure that r²SCAN relaxed in our DFT code, in a cell that a learned potential had quenched. A defect's structure is a minimum from a search about one site. It needn't be the lowest there, nor its charge the stable one. The cell has one defect for about 100 O, and a uniform background cancels any charge. Its O are matched to the perfect film's by the least movement, which also names any vacant site, and a distance from the defect is from the nearest of that site and its H. r²SCAN and LAK are meta-GGAs, and HSE06 is a screened hybrid. A quadrupole coupling, as NMR sees it, is C_Q = eQV_zz/h, where V_zz is the largest principal value in size of the electric field gradient at the nucleus, with the atoms at rest and no spin. η is that tensor's asymmetry, from 0 to 1, and near 1 the sign of C_Q means little. Q is 2.85783 for ²H, −25.58 for ¹⁷O, 772 for ¹¹⁵In, 107 for ⁷¹Ga and 122 for ⁶⁷Zn, in mb (Pyykkö, Mol. Phys. 116, 1328, 2018), the last good to 8%. The cores are frozen, so their polarisation is left out. The atoms described are any H, any hydroxyl's O, the nearest metal to any H on metal and, where electrons are trapped, the nearby metal or pair of metals whose spheres gain most s electrons in r²SCAN. Beside an H, those must also match the metals that hold the electrons in our DFT code. If that leaves no O or no metal, the most changed one is added, which is that within 4 Å whose 1s level the defect moves most, up or down. In, Ga and Zn count as bonded to O within 2.65, 2.35 and 2.5 Å, and to H within 2.45, 2.2 and 2.25, and H to O within 1.3.", "film's_making": "The film is modelled by 7 cubic, periodic and stoichiometric cells of 161 atoms, with no surface and no hydrogen of their own. A learned potential cooled each from a melt, at 10 K/ps from 1,900 to 700 K, at no pressure. 1 more of this film's cells was dropped for beginning to crystallise. r²SCAN relaxed the cells to zero pressure, though a cube keeps a shear stress of about 1 GPa, and aged them: it put a vacancy (neutral, and +2) or a proton at each O, or a hydride beside each metal atom, relaxed, undid that and relaxed again, and kept any form that was over 0.04 eV lower with no O–O or metal–metal bond. A wider search can still find lower ones. A sputtered or ALD film isn't made so, and its structure may differ.", "known_errors": "Against PySCF's r²SCAN with all electrons in 11 small molecules, the gradients at In, Ga and Zn were on average 10 to 12% too small with the usual potentials, and 2 to 4% with semicore ones, which free the next s and p shells. With either they were about 4% too small at O, and 3% too large at H. In four cells of amorphous InGaZnO₄, semicore potentials raised In's by 10%, Ga's by 9% and Zn's by 4%. No value here is corrected for that. In five defects' cells with the usual potentials, a cutoff of 600 eV or four k-points moved an element's in r²SCAN by under 1% on average. No larger cell was tried, and no second code has repeated a film.", "lab_check": "Against seven measured couplings of Zn, Ga and O in crystalline oxides and hydroxides, r²SCAN's median miss was 20%, which misses our bar of 15%, LAK's 20% and HSE06's 18%. r²SCAN's were 20 to 26% too small at three Ga, 43% at the one Zn, and up to 17% too large at three O. With semicore potentials, which we tried afterwards, its median miss was 18%. We found none at In or H, or in a film.", "series": "Quadrupole couplings: single H atoms in oxygen vacancies in amorphous In–Ga–Zn oxide (In:Ga:Zn = 2:1:2)", "cell": {"name": "cell 2, site 106", "atoms_with_no_defect": "In28 Ga14 Zn28 O91", "side_Å": 12.71, "film's_density_g/cm³": 6.03}, "charge": "+1", "hydrogen_is": "H on metal", "metals_about_the_vacant_site_in_the_perfect_film": "Ga2Zn", "atoms_within_4_Å_of_the_defect_or_described_below,_by_their_numbers_in_this_cell,_xyz_in_Å": "the vacant site: 0.02 0.14 0.24; H 160: 0.00 0.00 0.00; Ga 30: 1.09 -0.91 -0.67; Zn 47: -1.84 -0.70 0.48; O 101: -1.70 1.24 1.07; Ga 38: -0.21 1.48 2.11; O 114: 1.79 -1.89 0.78; O 91: -2.37 0.06 -1.37; O 143: 2.25 0.17 -1.67; O 115: 0.38 -2.36 -1.55; O 152: 0.88 0.25 2.95; Zn 62: 0.50 -1.68 2.51; O 78: -0.21 2.73 -1.34; O 134: -1.60 -1.30 2.42; O 126: 0.80 2.90 1.65; In 10: -2.29 2.14 -0.72; In 12: 0.93 1.62 -2.76; O 116: -2.42 -2.56 -0.15; Zn 58: -1.73 -0.36 -3.19; O 73: 0.11 -0.10 -3.68; Zn 48: 0.81 3.73 -0.10; In 20: 1.01 -3.81 0.16", "nuclei": [{"nucleus": "²H of atom 160", "is": "an H on metal", "neighbours_(and_how_many_O_each_metal_has)": "Ga at 1.57 Å (3 O), Zn at 2.03 Å (4 O); nearest O at 2.37 and 2.71 Å", "C_Q_MHz": {"r²SCAN": 0.072, "LAK": 0.076, "HSE06": 0.072}, "η": {"r²SCAN": 0.16, "LAK": 0.15, "HSE06": 0.18}}, {"nucleus": "¹⁷O of atom 91", "is": "the most changed O within 4 Å", "neighbours_(and_how_many_O_each_metal_has)": "Zn at 1.98 Å (4 O), Zn at 2.07 Å (4 O), In at 2.16 Å (6 O), In at 2.18 Å (6 O)", "from_the_defect_Å": 2.74, "in_the_perfect_film": "Zn at 2.02 Å (4 O), Zn at 2.03 Å (4 O), In at 2.19 Å (6 O), In at 2.19 Å (6 O)", "moved_from_there_Å": 0.15, "in_the_perfect_film_in_r²SCAN": {"C_Q_MHz": 3.42, "η": 0.57}, "C_Q_MHz": {"r²SCAN": 2.79, "LAK": 2.59, "HSE06": 2.94}, "η": {"r²SCAN": 0.39, "LAK": 0.36, "HSE06": 0.45}}, {"nucleus": "⁷¹Ga of atom 30", "is": "the nearest metal to an H on metal", "neighbours": "O at 1.84, 1.87 and 1.87 Å; H at 1.57 Å; nearest metal In at 3.01 Å", "from_the_defect_Å": 1.57, "in_the_perfect_film": "O at 1.82, 1.84, 1.85 and 1.86 Å; nearest metal In at 3.01 Å", "moved_from_there_Å": 0.1, "in_the_perfect_film_in_r²SCAN": {"C_Q_MHz": 12.0, "η": 0.59}, "C_Q_MHz": {"r²SCAN": 12.8, "LAK": 12.7, "HSE06": 13.1}, "η": {"r²SCAN": 0.98, "LAK": 0.96, "HSE06": 0.95}}], "other_atoms_within_4_Å": {"columns": "the atom (and its neighbours), its distance from the defect in Å, C_Q in MHz in the perfect film in r²SCAN, the same here in r²SCAN, LAK and HSE06, and η here in r²SCAN", "rows": ["Zn 47 (4 O and 1 H, was 4 O) 2.03 35.1 39.9 40.8 39.9 0.06", "O 101 (InGaZn) 2.21 4.69 4.67 4.42 4.81 0.86", "Ga 38 (4 O) 2.31 22.1 26.4 26.7 27.6 0.27", "O 114 (In2GaZn) 2.71 -2.41 -2.56 -2.39 -2.69 0.64", "O 143 (InGa2Zn) 2.80 3.02 3.05 2.78 3.24 0.35", "O 115 (In2GaZn) 2.85 3.58 3.44 3.23 3.64 0.78", "O 152 (Ga2Zn) 2.85 4.40 5.63 5.26 5.83 0.32", "Zn 62 (5 O) 2.95 -17.9 -18.4 -18.8 -18.8 0.42", "O 78 (In3Zn) 3.04 3.42 3.36 3.21 3.45 0.13", "O 134 (In2Zn2) 3.07 -3.10 -3.11 -2.87 -3.32 0.45", "O 126 (InGaZn) 3.20 -3.37 4.05 3.75 4.26 0.81", "In 10 (6 O) 3.20 -270 -267 -265 -283 0.31", "In 12 (5 O) 3.33 -179 -169 -168 -180 0.78", "O 116 (In4Zn) 3.53 1.34 1.75 1.65 1.83 0.94", "Zn 58 (4 O) 3.65 15.1 -13.8 -14.0 -14.2 0.99", "O 73 (InGaZn2) 3.68 3.51 3.36 3.20 3.48 0.52", "Zn 48 (4 O) 3.69 -22.2 -21.0 -21.2 -22.1 0.73", "In 20 (6 O) 3.94 -202 -202 -200 -214 0.90"]}, "run_times": ["r²SCAN ground state, with core levels and field gradients, in VASP, 2 runs (161 atoms): 639 to 790 s each on 16 vCPUs (AMD EPYC).", "LAK ground state, with core levels and field gradients, in VASP (161 atoms): 557 s on 16 vCPUs (Intel Xeon).", "HSE06 ground state, with core levels and field gradients, in VASP (161 atoms): 4,109 s on 16 vCPUs (AMD EPYC)."]}